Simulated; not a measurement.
{"formula": "TlNiRu2O8", "space_group": "C2/m", "property": "orbital make-up of the electronic states", "method": {"name": "r²SCAN+U (U = 2.4 eV on Ni), with Löwdin's projections of the states", "program": "our DFT code", "known_error": "In our tests on eleven compounds of Cr to Ni, VASP's U, which acts on other orbitals than our DFT code's, gave the d states 1 to 9 points more of the valence edge, in one made the lowest empty state another band's, and moved the d states' centre up by up to 0.4 eV and the anion's p down by up to 0.6 in the five where those were compared, while another choice of orbitals often changes a share by 10 to 60% of itself."}, "notes": ["Our DFT code projects the states on free atoms' orbitals, made orthogonal by Löwdin's method, and our own script averages over energy, so counts and shares are approximate.", "A shell's centre is the mean energy of the middle 80% of its filled states, over all its element's atoms, and its marks are the means around their 10% and 90% points. Its count includes its share of the bonds, so a formally empty shell has one too.", "What a shell has below the lowest energy that is counted, as in the 2s bands of N, O and F, is left out, so its count can be short.", "Energies are from the Fermi level, and states are counted down to −12 eV, or −17 for Tl 6s. A shell may have gaps between its marks, so its centre is a mean and needn't be a level. Weight in a distant band can pull a mark far out, and the centre too.", "The U lowers the filled states of the shell that it acts on and raises the empty ones, so these figures depend on its size.", "Densities of states are of both spins, and are converged to about 5%, except beside narrow peaks and in dips. Those at the Fermi level are averaged over about 0.1 eV, so beside a steep edge they take in its tail.", "The rest of the states lies in shells that aren't named, such as most elements' outer s, or in no orbital, as between the atoms. Most metals' empty p shells aren't projected on, so their neighbours' counts and shares take in part of that weight.", "These states are calculated without spin–orbit coupling, which would split Tl 6p.", "The remaining notes are on the crystal's structure and ground state.", "The magnetic orders were compared without spin–orbit coupling, which is strong on Ru, and can change which is lowest.", "r²SCAN+U can choose the wrong magnetic order, or give one to a crystal that really has none."], "caution": "The crystal's structure or ground state is in some doubt; see the notes after the results.", "values": {"filled_shells": {"Tl 6s": {"electrons_per_atom": 1.9, "centre_eV": -3.66, "lower_mark_eV": -6.7, "upper_mark_eV": -2.0}, "Tl 6p": {"electrons_per_atom": 0.5, "centre_eV": -4.67, "lower_mark_eV": -7.3, "upper_mark_eV": -1.3}, "Ni 3d": {"electrons_per_atom": 8.2, "centre_eV": -3.79, "lower_mark_eV": -6.6, "upper_mark_eV": -2.2}, "Ru 4d": {"electrons_per_atom": 5.4, "centre_eV": -6.28, "lower_mark_eV": -7.6, "upper_mark_eV": -1.7}, "O 2p": {"electrons_per_atom": 4.7, "centre_eV": -4.37, "lower_mark_eV": -7.2, "upper_mark_eV": -2.0}}, "states_at_the_fermi_level_per_eV_per_atom": 0.29, "mean_states_per_eV_per_atom_in_ranges_from_the_fermi_level": {"−1.5 to 0 eV": 0.17, "−0.3 to 0 eV": 0.44, "0 to 0.3 eV": 0.27, "0 to 1.5 eV": 0.28}, "shares_at_the_fermi_level_percent": {"O 2p": 56, "Ru 4d": 35, "Ni 3d": 4, "Tl 6s": 2, "Tl 6p": 1, "the rest": 2}, "states_at_the_fermi_level_per_eV_per_atom_of_its_element": {"Tl 6s": 0.06, "Tl 6p": 0.049, "Ni 3d": 0.14, "Ru 4d": 0.61, "O 2p": 0.24}}, "structure": {"cell": {"a": 8.34, "b": 5.746, "c": 7.819, "beta": 97.15}, "sites": [["Tl", "2a", 0, 0, 0], ["Ni", "2c", 0, 0, 0.5], ["Ru", "4i", 0.3884, 0, 0.7043], ["O", "4i", 0.2388, 0, 0.526], ["O", "4i", 0.3171, 0, 0.9025], ["O", "8j", -0.0026, 0.2446, 0.3103]], "relaxed_in": "r²SCAN+U (U = 2.4 eV on Ni)", "starting_structure": "a calculated one from the Alexandria database"}, "ground_state": {"method": "r²SCAN+U", "program": "our DFT code", "energy_above_hull_meV_per_atom": 115, "magnetic_order": "ferrimagnetic"}, "notes_on_the_results": {"notes": ["Within 1.5 eV of the Fermi level the density of states, per eV and atom and averaged over about 0.1 eV, is highest (0.67) at +1.05 eV. It stays above half of that from +0.78 to +1.28 eV. Unaveraged, it is under 0.002, as in a gap or a very light band, from about −1.58 to −0.68 eV.", "The remaining notes are on the crystal's structure and ground state.", "The electrons with a U may settle in several states, and this is the lowest that a search found in this cell.", "The crystal comes out as a metal with its U, which suits insulators: a U favours moments, and an order of charges or orbitals that would open a gap can be missed."]}, "run_times": {"this_property": ["Our DFT code, r²SCAN+U single point with density of states (12 atoms, 320 k-points, 1,764-point k-mesh for the density of states, spin-polarised): 2.3 min on 16 vCPUs (Intel Xeon)."]}}